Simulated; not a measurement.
{"formula": "RbHgF3", "space_group": "Pm-3m", "property": "Seebeck coefficient against doping and temperature", "of": {"carriers": "holes"}, "method": {"name": "Boltzmann equation at a constant relaxation time, on r²SCAN's bands with spin–orbit coupling", "program": "The DFT code and BoltzTraP2 26.3.1", "known_error": "In our only tests with gaps over 1 eV in r²SCAN, on three oxides and TiCoSb, whose gaps reach 2.2 eV, it fell short of all 14 measured coefficients, typically by a third."}, "notes": ["BoltzTraP2 interpolated the bands from 172 k-points that symmetry leaves distinct, and misses further points near the edges by about 1 meV.", "Each mass is that of one parabolic band with as many holes and the same conductivity or Seebeck coefficient. Those are of the holes alone, and count the undoped crystal's own among them.", "While one sign of carrier conducts, the coefficient depends on how the relaxation time changes with energy, and not on its length. The second set of values has scattering in proportion to the density of states, which in doped crystals missed measurements by more, nearly always falling short, and sometimes had the wrong sign.", "Doping only moves the Fermi level in the static crystal's bands, which is crude at 10²¹ per cm³. Phonon drag and polarons are left out, and whether the crystal can be so doped or so heated isn't calculated.", "The remaining notes are on the crystal's structure and ground state.", "A real form can lie above another if it is made at high pressure or temperature. DFT can also misrank two forms, as r²SCAN puts rutile above anatase, and hcp Co above bcc.", "The gap of a halide in r²SCAN is typically 25 to 35% too narrow, by our tests.", "With spin–orbit coupling a gap in r²SCAN is usually too narrow, so it needn't be nearer the real one than the gap without."], "caution": "Some of these results are doubtful; see the notes after them.", "values": {"net_doping_per_cm3": [1e+18, 1e+19, 1e+20, 1e+21], "seebeck_coefficient_microvolt_per_K": {"300 K": [681, 483, 284, 92], "600 K": [738, 539, 341, 144], "900 K": [561, 569, 373, 175]}, "seebeck_coefficient_with_scattering_by_density_of_states_microvolt_per_K": {"300 K": [678, 480, 283, 94], "600 K": [733, 540, 342, 146], "900 K": [-384, 514, 375, 177]}, "conductivity_over_relaxation_time_1e18_per_ohm_m_s": {"300 K": [0.031, 0.31, 3.1, 31], "600 K": [0.031, 0.31, 3.0, 30], "900 K": [0.037, 0.3, 3.0, 29]}, "undoped_seebeck_coefficient_microvolt_per_K": {"600 K": -287, "900 K": -181}, "undoped_seebeck_coefficient_with_scattering_by_density_of_states_microvolt_per_K": {"600 K": -818, "900 K": -548}, "undoped_conductivity_over_relaxation_time_1e18_per_ohm_m_s": {"600 K": 0.00065, "900 K": 0.028}, "undoped_carriers_of_each_sign_per_cm3": {"600 K": 6200000000000000.0, "900 K": 2.7e+17}, "fermi_level_below_the_valence_band_top_eV": {"300 K": [-0.15, -0.09, -0.03, 0.07], "600 K": [-0.34, -0.22, -0.1, 0.05], "900 K": [-0.54, -0.36, -0.18, 0.03]}, "conductivity_mass_in_electron_masses": {"300 K": [0.9, 0.9, 0.9, 0.92], "600 K": [0.92, 0.92, 0.92, 0.94], "900 K": [0.95, 0.95, 0.95, 0.97]}, "seebeck_mass_in_electron_masses": {"300 K": [4.3, 4.3, 4.2, 3.3], "600 K": [3.3, 3.3, 3.3, 2.9], "900 K": [2.8, 2.8, 2.8, 2.6]}, "highest_power_factor_over_relaxation_time_1e10_W_per_m_K2_s": {"300 K": 34, "600 K": 63, "900 K": 89}, "doping_at_that_power_factor_per_cm3": {"300 K": 4e+20, "600 K": 7e+20, "900 K": 1e+21}, "seebeck_coefficient_at_that_power_factor_microvolt_per_K": {"300 K": 169, "600 K": 173, "900 K": 175}, "gap_of_these_bands_eV": 1.01}, "structure": {"cell": {"a": 4.539}, "sites": [["Rb", "1a", 0, 0, 0], ["Hg", "1b", 0.5, 0.5, 0.5], ["F", "3c", 0, 0.5, 0.5]], "relaxed_in": "r²SCAN", "starting_structure": "a measured one from the Crystallography Open Database"}, "ground_state": {"method": "r²SCAN", "program": "dft", "energy_above_hull_meV_per_atom": 11, "magnetic_order": "none"}, "notes_on_the_results": {"notes": ["The undoped crystal's own electrons and holes change the coefficient by 10 μV/K or more up to 10¹⁸ per cm³ at 900 K, and the second set's often at heavier doping and lower temperature too. Those values hang on the gap, and on giving electrons and holes the same relaxation time. r²SCAN usually makes a gap too narrow. HSE06 gives these bands a gap of 2.21 eV.", "The bands have a gap of 1.01 eV, against a gap of 1.13 eV without spin–orbit coupling.", "Within 0.3 eV of their top, the valence bands have maxima at R (one valley, shared by 2 bands). Valleys with a barrier of under 15 meV between them count as one.", "The undoped values hang on the gap, and the coefficient above all on the assumption that electrons and holes have the same relaxation time. At 600 K they hold only for a perfect crystal, since a real one's defects can outnumber so few carriers. At 600 K the coefficient can be tens of μV/K off, since the sums count no state over 18 kT from the Fermi level. At 300 K the gap is too wide for the sums to give them.", "The highest power factor is sought among the dopings of 10¹⁷ to 10²¹ per cm³ that give the coefficient the carriers' own sign, and leave the Fermi level within 0.5 eV of the gap. At 900 K it is still rising at one of those limits.", "The remaining notes are on the crystal's structure and ground state.", "The crystal lies 11 meV per atom above another structure of this formula, one built by analogy with a form of KCdF₃, in space group Pnma."]}, "run_times": {"this_property": ["r²SCAN+SOC single point with band energies (5 atoms, 5×5×5 k-mesh, bands at 28 k-points): 6 s on 4 vCPUs (AMD EPYC).", "r²SCAN+SOC single point with band energies, 2 runs (5 atoms, 5×5×5 k-mesh): 6 s (bands at 88 k-points) and 8 s (bands at 96 k-points) on 16 vCPUs (AMD EPYC).", "BoltzTraP2, band interpolation and Boltzmann transport (5 atoms, 3 bands, 172 irreducible k-points): 6 s on 4 vCPUs (Intel Xeon).", "BoltzTraP2, band interpolation and search for valleys (5 atoms, 3 bands, 172 irreducible k-points): 3 s on 4 vCPUs (Intel Xeon).", "Together these used 4.7 vCPU-minutes."]}}